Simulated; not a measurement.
{"formula": "RbLiFeSe2", "space_group": "I-4m2", "property": "magnetic ground state among collinear orders", "method": {"name": "r²SCAN", "program": "dft", "known_error": "On insulators without a U in our tests, it told rightly whether a magnet has a net moment or is an antiferromagnet in 124 of 135, missed measured ordered moments by 0.4 μB on average, and gave an order to 9 of 22 that really have none. Its competing phases and elements may have used any of our builds. Put on one zero, their energies agreed within 0.13 meV per atom in nine of ten, but about one magnetic run in fifty ended in another state."}, "notes": ["The moments are spins alone, and a site's is that within a sphere whose radius is about 0.4 of its atom's shortest bond.", "r²SCAN's large moments can open a gap in a chalcogenide or pnictide of Fe, Co or Ni that is really a metal, as FeSe is, though a real gap may also be over twice as wide.", "r²SCAN puts the magnetic metals Cr, Fe and Co too low in energy beside many of their compounds, so this crystal's energy above the hull may be too high."], "caution": "Some of these results are doubtful; see the notes after them.", "structure": {"cell": {"a": 4.215, "c": 13.798}, "sites": [["Rb", "2a", 0, 0, 0], ["Li", "2c", 0, 0.5, 0.25], ["Fe", "2d", 0, 0.5, 0.75], ["Se", "4e", 0, 0, 0.3478]], "relaxed_in": "r²SCAN", "starting_structure": "a calculated one from the Alexandria database"}, "values": {"magnetic_order": "antiferromagnetic", "kind_of_order_is_decided_in_this_method": true, "net_moment_μB_per_formula_unit": 0.0, "site_moments_μB": {"Fe": [3.3, -3.3], "Se": [0.09, -0.09, 0.0]}, "list_of_orders_from_another_structure_or_filling": [{"order": "the ground state's order (spins opposed in 3/4 of the Fe–Fe pairs at 4.14 Å and half at 7.69 Å)", "energy_meV_per_magnetic_atom": -152}, {"order": "spins opposed in half of the Fe–Fe pairs at 4.14 Å and half at 7.69 Å", "energy_meV_per_magnetic_atom": -135}, {"order": "spins opposed in all of the Fe–Fe pairs at 4.14 Å and half at 7.69 Å", "energy_meV_per_magnetic_atom": -114}, {"order": "spins opposed in none of the Fe–Fe pairs at 4.14 Å and all at 7.69 Å", "energy_meV_per_magnetic_atom": -3.4}, {"order": "parallel spins", "energy_meV_per_magnetic_atom": 0}]}, "ground_state": {"method": "r²SCAN", "program": "dft", "energy_above_hull_meV_per_atom": 33}, "notes_on_the_results": {"notes": ["By their coarse meshes of k-points, the list's energies can be several meV off.", "Spins are opposed in 3/4 of the Fe–Fe pairs at 4.22 Å and in half at 5.96 Å.", "This is the lowest state found from six collinear starts. The list's distances and energies, per Fe, are from rougher runs with fewer k-points, on the structure to which parallel spins first relaxed. With the two compared states relaxed and with the full k-points, this state lies 48 meV per Fe below parallel spins. The list leaves out the state without moments, which lies at +2076. In the list, the states at −3.4 and 0 are metals.", "Parallel spins gain 133 meV per Fe in another structure, to which an opposed order led, and the comparison allows for that.", "In its magnetic order, a distortion shifts atoms by up to 0.04 Å, which is averaged out in the structure that is given. Before that averaging, Fe has 4 Se (1 at 2.49, 2 at 2.50 and 1 at 2.52 Å).", "The list is from before parallel spins gained 133 meV per Fe, so its differences hold much of that gain, and aren't couplings of the spins."]}}